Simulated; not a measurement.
{"formula": "Sc2Se3", "space_group": "Fddd", "property": "point defect", "of": {"defect": "Co on Sc's site", "site": ["Sc", "16g", 0.125, 0.125, 0.042]}, "method": {"name": "r²SCAN supercell at one k-point, searched from several starting structures in PBEsol, corrected for its size, and set against HSE06's band edges", "program": "VASP 6.6.1, with our DFT code for the band edges and the permittivity, and pydefect 0.10.1 for the correction", "known_error": "Twenty-nine levels of Ti to Cu, nearly all in tetrahedral semiconductors, were 0.2 eV from measured ones on average, but both in gaps of over 3.5 eV were 0.8 too high; formation energies were 0.5 eV off for Schottky and Frenkel pairs, nearly all in halides, and a like calculation of neutral oxygen vacancies was 0.8 eV off."}, "notes": ["An electron that might trap itself beside it wasn't sought. Only the nearest neighbours are listed, so longer bonds may be left out."], "caution": "Some of these results are doubtful; see the notes after them.", "values": {"host_band_gap_eV": 1.46, "stable_charges": [0, -1, -2], "transition_levels": [{"charges": "0/-1", "above_valence_band_eV": 0.61, "below_conduction_band_eV": 0.85}, {"charges": "-1/-2", "above_valence_band_eV": 1.16, "below_conduction_band_eV": 0.3}], "formation_energy_with_fermi_level_at_valence_band_top_eV": {"0": 1.01, "-1": 1.62, "-2": 2.78}, "formation_energy_with_fermi_level_in_mid_gap_eV": 0.89, "growth_for_these_energies": {"favours_the_defect": "most", "chemical_potentials_from_elements_at_0_K_eV": {"Co": -0.36, "Sc": -4.44}, "in_equilibrium_with": ["solid Co₃Se₄ from the Materials Project", "solid CoSe₂ from the Materials Project"]}, "unpaired_electrons": {"0": 0, "-1": 3, "-2": 2}, "capture_of_a_carrier": {"charge_before": -2, "captures": "hole", "zero_phonon_line_eV": 1.16, "relaxation_energy_eV": 0.4, "mean_phonon_energy_meV": 26, "huang_rhys_factor": 15.3, "classical_barrier_to_nonradiative_capture_eV": 0.37, "emission_peak_if_radiative_eV": 0.77, "emission_width_at_300_K_eV": 0.35}}, "structure": {"origin_choice": 2, "cell": {"a": 7.724, "b": 10.88, "c": 23.077}, "sites": [["Sc", "16g", 0.125, 0.125, 0.042], ["Sc", "16g", 0.125, 0.125, 0.3762], ["Se", "16e", 0.3704, 0.125, 0.125], ["Se", "32h", 0.1198, 0.3722, 0.2066]], "relaxed_in": "r²SCAN", "starting_structure": "a calculated one from the Materials Project"}, "ground_state": {"method": "r²SCAN", "program": "our DFT code", "energy_above_hull_meV_per_atom": 0, "magnetic_order": "none"}, "notes_on_the_results": {"notes": ["Charges from +2 to −2 were calculated, in a supercell of 60 atoms whose images lie 10.9 Å apart. There, at one mean-value k-point, away from Γ, VASP relaxed 25 defect structures with PBEsol, and then, with r²SCAN, the best at each charge that the defect held. A relaxation stops, often at its first step in the second functional, once it is predicted to gain under 4 meV more in the first or 8 meV in the second, and that gain is counted. One that runs out of steps may have up to 50 meV left. The size correction (after Kumagai and Oba) uses a static permittivity of 21 to 22 by axis. Of two sites it is on the one that is lowest at a charge of 0, by 0.55 eV in PBEsol. Its other charges were started only there, and on another site its levels may differ.", "Aligned by the mean electrostatic potential, HSE06's valence-band top lies 0.20 eV below r²SCAN's, and its conduction-band bottom 0.27 eV above r²SCAN's, whose gap is 0.99 eV with the supercell's settings. Unless it is said below, a deep level stays put while those edges move, so its depth changes by that edge's shift.", "At a charge of 0, it has 6 Se at 2.40 to 2.64 Å, where Sc had 6 Se at 2.69 to 2.73 Å. At a charge of −1, with three unpaired electrons and 88% of the atoms' spin on one Co, it has 4 Se at 2.47 to 2.57 Å, where Sc had 6 Se at 2.69 to 2.73 Å (of which 2 Se are now 3.14 Å away), and lies 0.5 Å off the site. At a charge of −2, with two unpaired electrons and 90% of the atoms' spin on one Co, it has 4 Se at 2.46 to 2.58 Å and 1 Sc at 2.97 Å, where Sc had 6 Se at 2.69 to 2.73 Å (of which 2 Se are now 3.43 Å away), and lies 0.8 Å off the site.", "At a charge of −2 the defect can capture a hole from the valence-band top, which frees 1.16 eV. The atoms then move, by 3.6 amu^½ Å in mass-weighted distance, and give 0.40 eV to phonons, so the emission peaks at 0.77 eV. Of that relaxation, 0.10 eV is the correction for the cell's size, mostly for the ions' polarisation beyond it. The motion and its forces are only those within the cell. By the forces that set off that motion, the phonons' mean energy is 26 meV, and so the Huang–Rhys factor is 15. That makes the band 0.24 eV wide at half its height in the cold, and 0.35 eV at 300 K. The two states' parabolas cross 0.37 eV up, which is the classical barrier to capture without light. Any error in HSE06's gap passes into these energies. Stiff modes rule the phonons' mean energy, so the Huang–Rhys factor is a lower bound. This isn't the light of a transition within Co's own d or f shells, which wasn't calculated. In our tests in GaN, this method's emission peaks were 0.15 to 0.9 eV too low.", "Where Co has a partly filled d or f shell, its levels are less sure, since r²SCAN misplaces such a shell. That near the conduction-band bottom, and at so high a charge, (−1/−2) may not lie in the gap at all, given the error of the correction for the cell's size.", "With the Fermi level less than 0.07 eV below the conduction-band bottom its energy is below zero, so it would form until it had pushed the Fermi level back.", "The remaining notes are on the crystal's structure and ground state.", "At its size, the gap in r²SCAN is typically 20 to 40% too narrow, by our tests, and can be under half the real one."]}, "run_times": {"this_property": ["Our DFT code, r²SCAN single point (20 atoms, 25 k-points): 17 s on 4 vCPUs (Intel Xeon Platinum 8488C).", "Our DFT code, HSE06 single point (20 atoms, 32 k-points): 48 min on 32 vCPUs (AMD EPYC).", "Our DFT code, r²SCAN single point with band energies (20 atoms, 63 k-points, bands at 4 k-points): 27 s on 4 vCPUs (AMD EPYC).", "Our DFT code, r²SCAN DFPT Γ-point phonons, permittivity and Born charges with their ground state (20 atoms, 48 k-points, further k-points of its own for the field's response): 8 s on one H100 GPU.", "pydefect, finite-size charge corrections, 32 runs: 2 to 4 s each on 4 vCPUs, summing to 84 s.", "Its runs, timed or not, include those on the perfect crystal, and any on an element, but not those behind its hull of competing phases."]}}